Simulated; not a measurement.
{"formula": "C7H8ClNOZn", "space_group": "P2_12_12_1", "property": "orbital make-up of the electronic states", "method": {"name": "r²SCAN+rVV10, with Löwdin's projections of the states", "program": "our DFT code", "known_error": "In our tests on 61 crystals, our DFT code and VASP agreed within 0.05 eV on a centre and 1 point on a share nine times in ten, but another choice of orbitals often changes a share by 10 to 60% of itself, and typically moves a centre by 0.1 eV, or by 0.3 for an early metal's d and 0.7 for a metal's p."}, "notes": ["Our DFT code projects the states on free atoms' orbitals, made orthogonal by Löwdin's method, and our own script averages over energy, so counts and shares are approximate.", "A shell's centre is the mean energy of the middle 80% of its filled states, over all its element's atoms, and its marks are the means around their 10% and 90% points. Its count includes its share of the bonds, so a formally empty shell has one too.", "What a shell has below the lowest energy that is counted, as in the 2s bands of N, O and F, is left out, so its count can be short.", "In our tests against measurement (in arXiv:1505.05245 and arXiv:2007.11150), r²SCAN put the d states of Zn and Cd 1.6 to 3.2 eV too high.", "Energies are from the valence-band top, and states are counted down to −12 eV, or −17 for Zn 3d. A shell may have gaps between its marks, so its centre is a mean and needn't be a level. Weight in a distant band can pull a mark far out, and the centre too.", "The shares of the highest filled and the lowest empty state are means over any states that are degenerate with them. Those within 0.3 eV can differ, since a flatter band nearby can outweigh that state.", "The rest of the states lies in shells that aren't named, such as most elements' outer s, or in no orbital, as between the atoms. Most metals' empty p shells aren't projected on, so their neighbours' counts and shares take in part of that weight.", "The remaining notes are on the crystal's structure and ground state.", "The gap in r²SCAN+rVV10 is typically 20 to 30% too narrow, by our tests."], "values": {"filled_shells": {"N 2p": {"electrons_per_atom": 3.7, "centre_eV": -4.62, "lower_mark_eV": -10.0, "upper_mark_eV": -1.5}, "H 1s": {"electrons_per_atom": 0.7, "centre_eV": -5.3, "lower_mark_eV": -9.9, "upper_mark_eV": -2.1}, "Zn 3d": {"electrons_per_atom": 10.0, "centre_eV": -4.52, "lower_mark_eV": -5.6, "upper_mark_eV": -2.6}, "C 2p": {"electrons_per_atom": 2.8, "centre_eV": -4.81, "lower_mark_eV": -9.1, "upper_mark_eV": -1.3}, "O 2p": {"electrons_per_atom": 5.0, "centre_eV": -2.94, "lower_mark_eV": -6.9, "upper_mark_eV": -0.1}, "Cl 3p": {"electrons_per_atom": 5.7, "centre_eV": -1.25, "lower_mark_eV": -3.3, "upper_mark_eV": -0.6}}, "shares_within_0.3_eV_of_the_valence_band_top_percent": {"O 2p": 48, "C 2p": 26, "H 1s": 12, "Zn 3d": 5, "Cl 3p": 5, "N 2p": 2, "the rest": 2}, "shares_within_0.3_eV_of_the_conduction_band_bottom_percent": {"C 2p": 69, "N 2p": 21, "H 1s": 4, "the rest": 5}, "shares_of_the_highest_filled_state_percent": {"O 2p": 60, "C 2p": 12, "H 1s": 11, "Zn 3d": 8, "Cl 3p": 4, "N 2p": 3, "the rest": 3}, "shares_of_the_lowest_empty_state_percent": {"C 2p": 70, "N 2p": 18, "H 1s": 5, "the rest": 7}}, "structure": {"cell": {"a": 4.767, "b": 9.188, "c": 18.217}, "sites": [["N", "4a", -0.0134, 0.0781, 0.1071], ["H", "4a", -0.0121, 0.06, 0.5254], ["H", "4a", -0.0225, 0.3458, 0.7752], ["H", "4a", 0.1531, 0.2259, 0.8362], ["H", "4a", 0.0534, 0.6059, 0.7822], ["H", "4a", 0.1446, 0.7352, 0.0587], ["H", "4a", 0.1767, 0.711, 0.256], ["H", "4a", 0.2261, 0.1837, 0.3487], ["H", "4a", 0.2596, 0.0357, 0.4608], ["Zn", "4a", 0.1165, 0.2731, 0.0671], ["C", "4a", 0.0376, 0.8231, 0.0868], ["C", "4a", 0.1075, 0.9667, 0.0715], ["C", "4a", 0.1663, 0.2951, 0.3609], ["C", "4a", 0.2076, 0.5523, 0.3405], ["C", "4a", 0.1785, 0.9966, 0.5138], ["C", "4a", 0.1791, 0.3199, 0.8002], ["C", "4a", 0.2097, 0.5889, 0.8243], ["O", "4a", 0.1195, 0.8478, 0.5113], ["Cl", "4a", 0.2447, 0.5361, 0.6308]], "relaxed_in": "r²SCAN+rVV10", "starting_structure": "a measured one from the Crystallography Open Database"}, "ground_state": {"method": "r²SCAN+rVV10", "program": "our DFT code", "energy_above_hull_meV_per_atom": 165, "magnetic_order": "none"}, "notes_on_the_results": {"notes": ["The remaining notes are on the crystal's structure and ground state.", "Its volume ends 6% smaller than in the measured structure from which it began. The calculation leaves out thermal and zero-point expansion."]}, "run_times": {"this_property": ["Our DFT code, r²SCAN+rVV10 single point with density of states (76 atoms, 54 k-points, 216-point k-mesh for the density of states): 4.3 min on 16 vCPUs (AMD EPYC)."]}}